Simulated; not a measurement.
{"title": "HCl breaking the C–Si back bond of (*Si)₂CCl₂, on Si(100)-(2×1), with one Cl on each dimer atom (after 1 Cl₂)", "sort": "cleavage of a back bond", "process": "chemical etching, by neutral molecules or atoms in a vacuum, with no ions, light or solvent", "equation": "(*Si)₂CCl₂ + HCl(g) → (*Si)CHCl₂ + *SiCl", "notation": "A star marks an atom that is bound to the rest of the solid, a dot a dangling bond, and (g) one molecule or atom in the gas.", "surface": "Si(100)-(2×1), with one Cl on each dimer atom. C took the place of the reacting Si atom. The surface had already been through (*Si)₂(*SiCl)CCl + Cl₂(g) → (*Si)₂CCl₂ + *SiCl₂. Each earlier step gave the lowest such product that a search found, whatever its barrier.", "molecules": ["HCl, hydrogen chloride"], "series": [{"series": "A molecule breaks one of a surface atom's bonds (the etchant: HCl; the proton's relay: none; the surface: Si(100)-(2×1), with one Cl on each dimer atom; the site: 1; the atom's end groups at first: Cl; the reacting element: C; the kind of bond: one to the solid; the earlier steps' gas: Cl₂)", "what_changes": "the number of earlier steps on that atom, and where an atom has unlike bonds the one that breaks", "here": "1, (*Si)₂CCl₂, bond to *Si (a back bond), with H going to the reacting atom"}, {"series": "A molecule breaks one of a surface atom's bonds (the etchant: HX; the proton's relay: none; the surface: Si(100)-(2×1), with one X on each dimer atom; the site: 1; the bond: to *Si (a back bond), with H going to the reacting atom; the atom's end groups: X₂; the atom's bonds to the solid: 2; the earlier steps: 1 × X₂; the reacting element: C)", "what_changes": "the halogen X", "here": "Cl"}], "method": {"slab": "The slab was cut from the bulk crystal, with 7 atomic layers and an H-capped back. The lowest 2 layers and their H are held. For this record DFT relaxed all but the 32 held atoms of the slab's 82 (Si₅₅CH₁₆Cl₁₀), in a periodic cell of 10.87 by 10.87 Å at 90° (1.18 nm²) that is 27.5 Å high. The cell's sides and the held atoms' places were set beforehand, with our DFT code, another plane-wave PAW code.", "dft": "Plane-wave PAW DFT in VASP 6.6.1, with a cutoff of 500 eV, a 2×2 mesh of k-points shifted from Γ by 0.5 and 0.5 of a step, Gaussian smearing of 0.01 eV and a dipole correction. Each gas is one molecule in a box, at the same cutoff. The PAW datasets are VASP's C_GW_new, Cl_h, H_GW and Si, whose projectors are applied in real space on slabs. Structures were converged on r²SCAN+rVV10's own forces, to 0.03 eV/Å unless a doubt says otherwise, by our optimiser, in which a learned potential only chooses the next point. Each energy is then a single point from a fresh start, with its total moment held at a whole number. Where a closed shell on a slab had orbitals that polarise easily, or a narrow gap, a start with opposed moments was tried too, and a triplet if that won, if the gap was narrow or, in r²SCAN+rVV10, if one atom had filled and empty levels close together. A molecule with a small gap was tried at other total moments. Other methods began from r²SCAN+rVV10's moments, and on a slab kept an open shell's total. The lowest state is given, and that search can miss a lower one. The values in HSE06-D3(BJ), rev-vdW-DF2 and RPBE are such single points on r²SCAN+rVV10's structures, and not those methods' own minima or saddles. RPBE has no dispersion term, so can put a state that dispersion binds, as it does a large adsorbed molecule, far too high. Short launches in RPBE start each run, seed its spins, and print the charges of r²SCAN+rVV10's orbitals, which they then hold still. Their energies and forces, of which VASP can warn, aren't used. HSE06's exact exchange is on VASP's coarser grid (PRECFOCK = Fast), which by an estimate puts about 1% of such cases off by 0.02 to 0.05 eV, or over 10% of a small value.", "search": "Paths were searched with the potential PET-MAD (PET-MAD-S 1.6, learned from r²SCAN without spin), with D3(BJ) added. From 2 choices of reacting atoms it relaxed 97 poses with the bonds half made, tried to climb from 3 of them to saddles, and drove the bonds from 10 other starts, and found 8 paths, repeats included. 4 of the lowest paths were then tried in DFT. The record gives one that runs downhill from the gas if there is one, and otherwise the lowest, preferring those without side reactions. Each saddle has a negative curvature in DFT, and was followed down on both sides. A lower path, or another reaction altogether, may exist. Any barrier between the gas and the path's start wasn't searched for in DFT. Beside those counts, a second search from 22 new starts, with another learned potential, offered DFT one further path. The lowest product was also sought by a second search, from new starts.", "clusters": "A value “on a cluster” is the slab's in HSE06-D3(BJ), plus the named method's less HSE06-D3(BJ)'s on CH13Cl3Si5, which is cut from each structure around the reacting atoms, with H on its 12 cut bonds. A gas is its own cluster. Those runs are PySCF's, all-electron and scalar-relativistic (X2C), with density fitting and no counterpoise correction. The functionals are in x2c-TZVPPall with added diffuse functions, and the VV10 and rVV10 terms are evaluated on densities that were converged without them. CCSD(T) is on restricted Hartree–Fock orbitals in x2c-TZVPPall, with a frozen core, and without the empty natural orbitals that MP2 and HSE06 hardly fill. MP2 adds those orbitals and the step to x2c-QZVPPall with diffuse functions, without extrapolating. Whatever the cluster leaves out, such as most of a molecule's binding by dispersion, stays the hybrid's. As a test of the cut, the change from r²SCAN+rVV10 to HSE06-D3(BJ) in the barrier differs by 0.00 eV between cluster and slab, or 0% of that value. In six steps of deposition, ωB97M-V's values on a cluster lay a mean 0.07 eV (6%) from its values on the whole slab in our DFT code, mostly binding more, and 0.19 eV (25%) for one adsorption.", "zero_point_terms": "They are harmonic, from the vibrations of 10 atoms at and around the reacting bonds, with all the others held. DFT's are from central differences of 0.03 Å, which soften the turning of an X–H, so that a free H₂'s or HF's reads up to about 200i cm⁻¹. "}, "known_errors": ["Where 17 saddles from the same search were set against experiments, mostly for small molecules on silicon and metals, r²SCAN+rVV10's energy from the gas was off by 0.38 eV on average (70% of their mean size), and too low in 16. Against seven measured activation energies of eliminations from silanes, halodisilanes and germanes in the gas, r²SCAN+rVV10 with zero-point terms was off by 0.18 eV on average (8%), and missed our mark on the changes between like reactions (0.28 eV off, or about 100% of their mean size). On those molecules ωB97M-V (7%) and CCSD(T) (5%) met our marks. The highest step of one atom's removal didn't predict the measured activation energies of eight whole etches of Si and SiO₂, and missed our mark. Three of those, all by halogens or their atoms, had a stage for which no path to a stable product was found, and the other five were off by 0.8 eV on average (about 80%). These checks, and any counts of repeated searches, are from calculations in our DFT code, another code. The quickest 26 of 28 steps that were searched afresh in both codes had the same sort of outcome, though in one a search found only a part of the path. Their r²SCAN+rVV10 barriers and other energies differed by a mean 0.018 eV (under 2%), and by at most 0.05 eV but for two reaction energies (0.13 and 0.28 eV), whose searches probably found different products. The other 2 weren't compared.", "In a random 44 steps with a whole barrier, a harder search from another seed moved that by a mean 0.04 eV (3%), and lowered no highest saddle by over 0.05 eV, but in two it found only a barrier 0.3 or 0.5 eV (5 or 48%) higher. Of eight with a partial or stray path, it lowered one by 1.05 eV (75% of those barriers' mean). Of 11 with no barrier, it gave a saddle in one. ", "Energies are electronic ones, extrapolated to no smearing, with no zero-point, thermal or entropy terms and no spin–orbit coupling. They hold for this slab and coverage, and the slab's size wasn't varied for this case.", "A surface that earlier steps prepared may not be in its lowest form. "], "doubts": ["Some of these results are doubtful; see the notes after them."], "reacting_bonds": {"mechanism_searched": "The reacting C atom gains H, and the Si atom from which it parts gains Cl.", "site_and_mechanism": "directly", "bonds_to_form": ["C49–H84", "Si41–Cl83"], "bonds_to_break": ["H84–Cl83", "C49–Si41"]}, "outcome": "One saddle was found on the path.", "values": [{"quantity": "barrier", "definition": "The energy of the saddle less that of the path's start.", "eV": {"r²SCAN+rVV10": 2.18, "CCSD(T) on a cluster": 2.53, "HSE06-D3(BJ)": 2.29, "rev-vdW-DF2": 2.04, "RPBE": 2.73, "ωB97M-V on a cluster": 2.46}, "agreement": "The slab's 3 methods with dispersion span 0.25 eV, or 11% of r²SCAN+rVV10's value.", "zero_point_term_to_add_eV": {"r²SCAN+rVV10": -0.05}}, {"quantity": "saddle's energy from the gas", "definition": "The energy of the saddle less that of the reactants apart. It's negative where the saddle lies below the gas's level.", "eV": {"r²SCAN+rVV10": 2.02, "CCSD(T) on a cluster": 2.38, "HSE06-D3(BJ)": 2.12, "rev-vdW-DF2": 1.89, "RPBE": 2.8, "ωB97M-V on a cluster": 2.3}, "agreement": "The slab's 3 methods with dispersion agree on the sign, and span 0.23 eV, or 11% of r²SCAN+rVV10's value. RPBE, without dispersion, has the same sign as r²SCAN+rVV10.", "zero_point_term_to_add_eV": {"r²SCAN+rVV10": -0.04}}, {"quantity": "reverse barrier", "definition": "The energy of the saddle less that of the path's end.", "eV": {"r²SCAN+rVV10": 2.63, "CCSD(T) on a cluster": 2.96, "HSE06-D3(BJ)": 2.8, "rev-vdW-DF2": 2.33, "RPBE": 2.48, "ωB97M-V on a cluster": 2.98}, "agreement": "The slab's 3 methods with dispersion span 0.47 eV, or 18% of r²SCAN+rVV10's value.", "zero_point_term_to_add_eV": {"r²SCAN+rVV10": -0.23}}, {"quantity": "largest rise", "definition": "Each method's own largest rise from one state to a later one, between the reactants and the products, among the states that it calculated. In r²SCAN+rVV10 it's from the path's start to the saddle.", "eV": {"r²SCAN+rVV10": 2.18, "CCSD(T) on a cluster": 2.53, "HSE06-D3(BJ)": 2.29, "rev-vdW-DF2": 2.04, "RPBE": 2.8, "ωB97M-V on a cluster": 2.46}, "agreement": "The slab's 3 methods with dispersion span 0.25 eV, or 11% of r²SCAN+rVV10's value.", "zero_point_term_to_add_eV": {"r²SCAN+rVV10": -0.05}}, {"quantity": "adsorption energy", "definition": "The energy of the path's start less that of the reactants apart. It's negative where the gas binds, before it reacts. Only places near the reacting sites were searched.", "eV": {"r²SCAN+rVV10": -0.16, "CCSD(T) on a cluster": -0.15, "HSE06-D3(BJ)": -0.17, "rev-vdW-DF2": -0.15, "RPBE": 0.07, "ωB97M-V on a cluster": -0.15}, "agreement": "The slab's 3 methods with dispersion agree on the sign, and span 0.02 eV, or 13% of r²SCAN+rVV10's value. RPBE, without dispersion, has the opposite sign to r²SCAN+rVV10.", "zero_point_term_to_add_eV": {"r²SCAN+rVV10": 0.01}}, {"quantity": "reaction energy", "definition": "The energy of the path's end less that of the reactants apart. It's negative where the step releases energy. The product is the minimum in which this path ends, and may not be the lowest.", "eV": {"r²SCAN+rVV10": -0.62, "CCSD(T) on a cluster": -0.58, "HSE06-D3(BJ)": -0.68, "rev-vdW-DF2": -0.44, "RPBE": 0.32, "ωB97M-V on a cluster": -0.68}, "agreement": "The slab's 3 methods with dispersion agree on the sign, and span 0.24 eV, or 39% of r²SCAN+rVV10's value. RPBE, without dispersion, has the opposite sign to r²SCAN+rVV10.", "zero_point_term_to_add_eV": {"r²SCAN+rVV10": 0.19}}], "rate_constants": {"about": "log₁₀ of rates in s⁻¹ over one saddle at one site, by harmonic transition-state theory. Each takes its method's energies, and r²SCAN+rVV10's quantum vibrations of the atoms that the zero-point terms cover, with those under 50 cm⁻¹ raised to that. The spread is that of the methods with dispersion. It isn't the whole error, since tunnelling, other paths, anharmonic motion and the other atoms' entropy are left out. None is given where a barrier is too low for the theory, or from a molecule that the method binds by under 3kT. They haven't been checked against measurements, and aren't rates of growth or etching.", "tables": [{"of": "From the gas over the saddle. It's for a free site and an ideal gas at 1 Torr, and holds while adsorbed molecules mostly desorb again. None is given where they would mostly fill the site.", "rates": [{"celsius": 25, "log10_per_second": {"r²SCAN+rVV10": -30.6, "CCSD(T) on a cluster": -36.7, "HSE06-D3(BJ)": -32.3, "rev-vdW-DF2": -28.4, "RPBE": -43.9, "ωB97M-V on a cluster": -35.4}, "spread_in_decades": 8.3}, {"celsius": 250, "log10_per_second": {"r²SCAN+rVV10": -16.2, "CCSD(T) on a cluster": -19.7, "HSE06-D3(BJ)": -17.2, "rev-vdW-DF2": -14.9, "RPBE": -23.7, "ωB97M-V on a cluster": -18.9}, "spread_in_decades": 4.8}, {"celsius": 600, "log10_per_second": {"r²SCAN+rVV10": -8.4, "CCSD(T) on a cluster": -10.5, "HSE06-D3(BJ)": -9.0, "rev-vdW-DF2": -7.6, "RPBE": -12.9, "ωB97M-V on a cluster": -10.0}, "spread_in_decades": 2.9}]}, {"of": "From the path's start over the saddle. The molecule can desorb instead, so this doesn't rank gases by how readily they react.", "rates": [{"celsius": 25, "log10_per_second": {"r²SCAN+rVV10": -25.1, "CCSD(T) on a cluster": -31.0, "HSE06-D3(BJ)": -26.9, "rev-vdW-DF2": -22.7, "RPBE": null, "ωB97M-V on a cluster": -29.7}, "spread_in_decades": 8.3}, {"celsius": 250, "log10_per_second": {"r²SCAN+rVV10": -9.8, "CCSD(T) on a cluster": -13.2, "HSE06-D3(BJ)": -10.9, "rev-vdW-DF2": -8.5, "RPBE": null, "ωB97M-V on a cluster": -12.5}, "spread_in_decades": 4.7}]}, {"of": "Backwards from the path's end over the saddle.", "rates": [{"celsius": 25, "log10_per_second": {"r²SCAN+rVV10": -27.8, "CCSD(T) on a cluster": -33.3, "HSE06-D3(BJ)": -30.6, "rev-vdW-DF2": -22.6, "RPBE": -25.2, "ωB97M-V on a cluster": -33.7}, "spread_in_decades": 11.1}, {"celsius": 250, "log10_per_second": {"r²SCAN+rVV10": -10.0, "CCSD(T) on a cluster": -13.1, "HSE06-D3(BJ)": -11.6, "rev-vdW-DF2": -7.0, "RPBE": -8.5, "ωB97M-V on a cluster": -13.4}, "spread_in_decades": 6.4}, {"celsius": 600, "log10_per_second": {"r²SCAN+rVV10": -0.4, "CCSD(T) on a cluster": -2.3, "HSE06-D3(BJ)": -1.4, "rev-vdW-DF2": 1.4, "RPBE": 0.5, "ωB97M-V on a cluster": -2.4}, "spread_in_decades": 3.8}]}]}, "notes": ["A separate search over sites and conformers found no product of this equation alone that lies more than 0.05 eV below this path's."], "states": {"about": "All of these are r²SCAN+rVV10's, unless a key names another method. An atom's number is its place in the cell, and a bonded neighbour is any atom within about 1.3 times the sum of the covalent radii, which at a saddle can be a mere contact. Energies count from the surface before the step, with any arriving gas far away. An imaginary wavenumber is from DFT's curvature along a direction that the optimiser's model gave, so its size is roughly a lower limit. Stiff vibrations are the harmonic ones above 1300 cm⁻¹, of the atoms around the reacting bonds alone. A slab's gap and edges are those of the whole thin slab at its k-points, surface states and underside included, so they aren't the material's own. Those points omit Γ, so they can overstate even the slab's gap, and serve only to compare states. Where a molecule has no bound empty level, its LUMO is a state of its box. The dipole is the whole cell's, and is positive where its positive end is on top. Bader's charges are left out where their basins were doubtful, and on a slab with covalent bonds between like atoms, where their signs can mislead. Hirshfeld's are on another scale, and are usually several times smaller. ", "in_order": [{"state": "the surface before the step", "is": "a minimum", "lengths_Å": {"C49–Si41": 1.97}, "bonded_neighbours_Å": {"Si41": "C49 1.97, Si37 2.34, Si34 2.35, Si50 2.40", "C49": "Cl73 1.80, Cl81 1.80, Si41 1.97, Si48 1.97"}, "hirshfeld_charges_e": {"Si41": 0.07, "C49": -0.1}, "gap_eV": {"r²SCAN+rVV10": 1.51, "HSE06-D3(BJ)": 1.97}, "band_edges_from_the_vacuum_eV": {"r²SCAN+rVV10": {"highest_filled": -6.2, "lowest_empty": -4.69}, "HSE06-D3(BJ)": {"highest_filled": -6.54, "lowest_empty": -4.57}}, "dipole_e_Å": -0.62}, {"state": "the arriving gas", "is": "a molecule of HCl", "lengths_Å": {"H84–Cl83": 1.28}, "stiff_vibrations_per_cm": [2979], "bonded_neighbours_Å": {"Cl83": "H84 1.28", "H84": "Cl83 1.28"}, "hirshfeld_charges_e": {"Cl83": -0.11, "H84": 0.11}, "homo_lumo_gap_eV": {"r²SCAN+rVV10": 7.79, "HSE06-D3(BJ)": 8.3}}, {"state": "the path's start", "is": "a minimum", "energy_eV": -0.16, "lengths_Å": {"C49–H84": 4.33, "Si41–Cl83": 5.88, "H84–Cl83": 1.28, "C49–Si41": 1.96}, "stiff_vibrations_per_cm": [2940], "bonded_neighbours_Å": {"Si41": "C49 1.96, Si37 2.35, Si34 2.36, Si50 2.42", "C49": "Cl73 1.80, Cl81 1.80, Si41 1.96, Si48 1.97", "Cl83": "H84 1.28", "H84": "Cl83 1.28"}, "hirshfeld_charges_e": {"Si41": 0.06, "C49": -0.1, "Cl83": -0.12, "H84": 0.07}, "gap_eV": {"r²SCAN+rVV10": 1.51, "HSE06-D3(BJ)": 1.97}, "dipole_e_Å": -0.79}, {"state": "the saddle", "is": "a saddle", "energy_eV": 2.02, "lengths_Å": {"C49–H84": 1.47, "Si41–Cl83": 2.78, "H84–Cl83": 1.58, "C49–Si41": 2.56}, "angles_deg": {"Cl83–H84–C49": 159, "Si41–C49–H84": 50, "H84–Cl83–Si41": 43, "C49–Si41–Cl83": 68}, "imaginary_wavenumber_per_cm": 1122, "bonded_neighbours_Å": {"Si41": "Si34 2.37, Si37 2.38, Si50 2.41", "C49": "Cl81 1.78, Cl73 1.81, Si48 1.94", "Cl83": "H84 1.58", "H84": "Cl83 1.58"}, "hirshfeld_charges_e": {"Si41": 0.12, "C49": -0.08, "Cl83": -0.12, "H84": 0.01}, "gap_eV": {"r²SCAN+rVV10": 1.26, "HSE06-D3(BJ)": 1.74}, "dipole_e_Å": -0.67}, {"state": "the path's end", "is": "a minimum", "energy_eV": -0.62, "lengths_Å": {"C49–H84": 1.09, "Si41–Cl83": 2.07, "H84–Cl83": 2.61, "C49–Si41": 4.4}, "stiff_vibrations_per_cm": [3103], "bonded_neighbours_Å": {"Si41": "Cl83 2.07, Si50 2.30, Si37 2.31, Si34 2.31", "C49": "H84 1.09, Cl81 1.76, Cl73 1.79, Si48 1.97", "Cl83": "Si41 2.07", "H84": "C49 1.09"}, "hirshfeld_charges_e": {"Si41": 0.07, "C49": -0.07, "Cl83": -0.02, "H84": 0.0}, "gap_eV": {"r²SCAN+rVV10": 1.62, "HSE06-D3(BJ)": 2.08}, "dipole_e_Å": -0.64}]}, "structures": {"about": "Positions in Å of the reacting groups and the atoms that hold them, with the vacuum along +z. The minima and saddles are r²SCAN+rVV10's. The slab is periodic in its plane, so two bonded atoms may be printed a cell apart.", "the path's start": "Si34 2.70 8.19 12.42; Si37 5.42 5.29 12.34; Si41 3.99 6.63 13.63; Si48 1.51 4.19 13.62; C49 2.70 5.45 14.53; Si50 5.83 7.56 14.91; Cl73 1.65 6.49 15.55; Cl81 3.68 4.54 15.74; Cl83 2.58 7.65 19.25; H84 2.73 8.01 18.03", "the saddle": "Si34 2.71 8.21 12.44; Si37 5.37 5.28 12.41; Si41 4.13 6.83 13.74; Si48 1.42 4.12 13.62; C49 2.34 5.35 14.81; Si50 6.06 7.58 14.99; Cl73 0.90 5.73 15.84; Cl81 3.50 4.53 15.87; Cl83 2.91 8.08 15.90; H84 2.71 6.74 15.09", "the path's end": "Si34 2.68 8.16 12.33; Si37 5.48 5.43 12.13; Si41 4.29 6.90 13.44; Si48 1.15 3.94 14.04; C49 0.97 5.05 15.66; Si50 5.90 7.84 14.78; Cl73 -0.78 4.84 16.00; Cl81 1.79 4.72 17.18; Cl83 3.60 5.60 14.89; H84 1.10 6.11 15.46"}, "notes_on_the_results": {"doubts": ["The layer is crowded, with a Cl of the reacting atom 2.80 Å from another atom's, and the energies include that strain or its relief.", "DFT also followed a path whose top lies 0.24 eV lower. It was passed over for a side reaction or for its product, so there may be an easier way."]}, "run_times": ["search for the lowest product with the learned potential PET-MAD and D3(BJ), 2 runs (82 to 84 atoms): 179 to 188 s each on 16 vCPUs (AMD EPYC, Intel Xeon).", "relaxations with the learned potential PET-MAD and D3(BJ) (82 atoms): 100 s on 8 vCPUs (AMD EPYC).", "search for the step's paths with the learned potential PET-MAD and D3(BJ) (84 atoms): 2,435 s on 16 vCPUs (AMD EPYC).", "starts for a second search with the learned potential PET-MAD and D3(BJ) (84 atoms): 198 s on 8 vCPUs (AMD EPYC).", "searches for saddles and their ends with a learned potential, and not DFT (84 atoms): 73 s on one shared H100.", "single points on a second search's paths with the learned potential PET-MAD and D3(BJ) (84 atoms): 83 s on 4 vCPUs (AMD EPYC).", "first guesses at the step's saddles with the learned potential PET-MAD and D3(BJ) (84 atoms): 347 s on 16 vCPUs (AMD EPYC).", "relaxations with a learned potential, and not DFT (84 atoms): 39 s on one shared H100.", "checks of the proposed structures with the learned potential PET-MAD and D3(BJ) (84 atoms): 33 s on 8 vCPUs (AMD EPYC).", "single points of a molecule or a capped cluster in HSE06-D3(BJ), ωB97M-V, r²SCAN+rVV10, in a triple-zeta basis, in PySCF, 5 runs (2 to 22 atoms): 6 to 279 s each on 8 vCPUs (AMD EPYC, Intel Xeon).", "CCSD(T) of a molecule or a capped cluster in a triple-zeta basis, with MP2 in a quadruple-zeta one, in PySCF, 4 runs (20 to 22 atoms): 547 to 1,516 s each on 16 vCPUs (AMD EPYC, Intel Xeon).", "CCSD(T) of a molecule or a capped cluster in a triple-zeta basis, with MP2 in a quadruple-zeta one, in PySCF (2 atoms): 8 s on 8 vCPUs (AMD EPYC)."]}